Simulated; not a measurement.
{"formula": "Ba2Pt3AgGe4", "space_group": "P-4m2", "property": "Bader charges", "method": {"name": "r²SCAN, with Bader's analysis of the density", "program": "our DFT code", "known_error": "In our tests on over 100 crystals, our DFT code's and VASP's mean charges of an element differed by 0.01 e in the median, and by about 0.3 e at most, in perchlorates, where our DFT code's match a calculation with all the electrons."}, "notes": ["Sites are numbered by element in the order of the structure's list, and are given only where an element's atoms differ by 0.05 e or more.", "A Bader charge is not an oxidation state: in a salt it's usually smaller, and in an alloy it also counts how the atoms share the space.", "Our own script averages the atoms' charges, and gives any maximum of the density on a bond between two like atoms of a non-metal or metalloid to those atoms.", "Electrons between the atoms, as in an electride, count as an atom's unless the density has a maximum there.", "The values leave out spin–orbit coupling."], "structure": {"cell": {"a": 4.563, "c": 10.211}, "sites": [["Ba", "2g", 0, 0.5, 0.2539], ["Pt", "1a", 0, 0, 0], ["Pt", "2g", 0, 0.5, 0.6161], ["Ag", "1b", 0.5, 0.5, 0], ["Ge", "1c", 0.5, 0.5, 0.5], ["Ge", "1d", 0, 0, 0.5], ["Ge", "2g", 0, 0.5, 0.8707]], "relaxed_in": "r²SCAN", "starting_structure": "a calculated one from the Alexandria database"}, "values": {"mean_charges_e": {"Ba": 1.28, "Pt": -1.02, "Ag": -0.2, "Ge": 0.17}, "charges_of_unlike_sites_e": {"Pt1": -0.89, "Pt2": -1.09, "Ge1": 0.3, "Ge2": 0.29, "Ge3": 0.05}, "mean_basin_volumes_Å3": {"Ba": 23.9, "Pt": 24.6, "Ag": 19.8, "Ge": 17.8}}, "ground_state": {"method": "r²SCAN", "program": "our DFT code", "energy_above_hull_meV_per_atom": 60, "magnetic_order": "none"}, "run_times": {"this_property": ["Our DFT code, r²SCAN single point with Bader charges (10 atoms, 432 k-points): 52 s on 4 vCPUs (AMD EPYC)."]}}